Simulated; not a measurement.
{"material": "amorphous SiO₂/largely crystalline HfO₂ with an oxide layer of 75% La and 25% Ga", "family": "dipole layers between amorphous silica and largely crystalline hafnia", "design": {"dopant": "La", "codopant": "Ga", "share": 25}, "added_cations_1e14_per_cm2": {"Ga": 1.81, "La": 5.44}, "method": "Learned potentials made this structure. NEP89 quenched the two films, and PET-MAD relaxed them, and then, with every mass set to 25 u, melted the middle of the stack at 5000 K, held it at 3200 K for 4.5 ps, cooled it to 1400 K in 9 ps and then to 100 K, and relaxed it. r²SCAN at 500 eV (PAW, Γ point, dipole correction) then relaxed it for up to 12 steps, towards 0.12 eV/Å. Atoms tagged 0 stayed where the potentials put them, and those tagged 2 moved as one body. The undoped stacks' and crystalline oxides' values were calculated beforehand in the DFT code, with the same PAW files. A threshold shift is the vacuum step of a blank, which is the same stack with a layer of HfO₂, less this stack's.", "check_against_measurements": "This method missed its check: for six elements, differences between mean shifts were 0.32 V off, where 0.25 was allowed and predicting no change gives 0.44. That supports a large change's direction, and not its size. The other quantities are unchecked. No measured shift was compared for Ga.", "limits": "There is no silicon channel, gate metal or fixed charge, and the layer was put at the interface by hand. The potentials have no explicit long-range electrostatics. PET-MAD's energies favour large dipoles more than r²SCAN's do, so it probably exaggerates differences between layers. The slab's free faces can set its gap. The melt's height is fixed by an assumed volume for each oxide, which the added thickness mostly repeats.", "note": "This is one small glass. Its step scatters from glass to glass by 0.6 to 1.2 V, depending on the layer, so only the mean of many is a prediction. A state's shares are as the DFT code divides it among the atoms, and another division would give other shares.", "zero_of_the_shifts": "The blank only adds HfO₂ to HfO₂, which should shift nothing, yet its vacuum step lies 0.26 ± 0.05 V from that of the stack with no layer, for an unknown cause. So the zero of these shifts is unsure by about that much, and those from the blank were mostly more negative than the measured ones.", "threshold_shift_of_all_cells_V": {"mean": -0.557, "standard_error": 0.062, "cells": 128, "mean_from_the_stack_with_no_layer": -0.292}, "r2SCAN": {"vacuum_step_hafnia_less_silica_eV": -0.647, "slab_gap_eV": 3.572, "highest_filled_state_shares": {"O": 0.94, "Si": 0.0, "Hf": 0.05, "La": 0.0, "Ga": 0.0}, "lowest_empty_state_shares": {"O": 0.51, "Si": 0.0, "Hf": 0.49, "La": 0.0, "Ga": 0.0}, "threshold_shift_V": -1.028, "largest_force_left_eV_per_angstrom": 0.114, "dopants": {"Ga": {"effective_coordination_number": 3.91, "oxygen_bond_angstrom": 1.841, "share_of_its_oxygens_on_Si": 0.62, "share_of_its_oxygens_on_Hf": 0.25}, "La": {"effective_coordination_number": 5.15, "oxygen_bond_angstrom": 2.423, "share_of_its_oxygens_on_Si": 0.43, "share_of_its_oxygens_on_Hf": 0.71}}, "Si_O_Si_bridges": 41, "oxygens_on_one_Si": 14, "O_O_bonds": 0}, "structure_from_the_learned_potentials": {"cell_angstrom": [10.5, 10.5, 30.0], "elements": "O O O Si O O O Si Si Si O O O O Si O O O O O O O O O O Si Si O O O Si Si O Si O O Si O O O Si Si Si O Si O O Si O O O O O O O O Si O Si O O Si Si O Si O Si Si O Si O O O Hf O O Hf O O Hf O O O Hf O O Hf Hf Hf O O Hf Hf O O O Hf Hf O O O O O O O Hf O Hf Hf Hf O O O O O O O Hf O O Hf O O Hf O Hf O O O Hf Hf O Hf O O O O O O O O Hf Hf O La Ga O O O O O O La O Ga O La La La La O O O O", "tags": "10011101101011011000001010011010111000100000101001110010001011000011011122122111111212222111221121222212211112121222111122112111111121211222212111111111111111111111", "positions_angstrom": [[8.283, 9.226, 12.525], [8.244, 7.063, 5.462], [1.873, 1.411, 7.282], [4.308, 9.009, 12.926], [1.808, 3.424, 9.646], [2.434, 6.133, 10.399], [1.326, 9.439, 7.551], [7.151, 5.931, 11.48], [0.179, 3.098, 9.634], [7.905, 9.722, 8.758], [5.885, 2.45, 12.714], [9.821, 8.393, 6.741], [6.694, 7.462, 11.382], [1.442, 2.456, 13.076], [4.308, 3.884, 6.671], [4.206, 8.483, 14.425], [4.157, 3.729, 10.933], [9.495, 9.501, 9.087], [7.973, 9.884, 5.547], [5.726, 4.216, 5.947], [7.394, 2.097, 5.815], [3.8, 10.243, 7.776], [4.568, 1.165, 14.72], [7.485, 3.846, 7.864], [7.418, 5.511, 9.912], [7.238, 3.66, 6.251], [0.405, 1.994, 7.031], [9.579, 1.287, 13.363], [8.504, 5.835, 12.387], [1.698, 5.361, 8.018], [0.682, 7.043, 15.844], [2.68, 9.256, 8.398], [3.139, 10.069, 12.476], [1.953, 9.686, 11.451], [10.326, 2.552, 11.132], [7.784, 0.582, 7.877], [1.443, 4.853, 6.487], [3.001, 4.612, 5.976], [5.954, 5.065, 12.197], [8.394, 4.509, 5.473], [8.338, 4.94, 8.722], [3.43, 1.327, 7.671], [1.965, 6.646, 8.957], [0.536, 7.417, 9.014], [6.982, 9.032, 11.613], [4.382, 4.26, 8.275], [9.676, 4.379, 9.586], [0.031, 8.687, 8.143], [7.431, 8.528, 7.719], [2.455, 9.724, 9.922], [4.022, 7.643, 12.004], [5.696, 9.638, 12.397], [0.649, 3.451, 6.394], [0.347, 5.81, 5.684], [7.1, 9.741, 10.14], [4.195, 2.248, 6.584], [9.213, 5.822, 5.999], [9.158, 5.789, 7.626], [4.955, 3.742, 12.361], [9.852, 1.128, 6.151], [0.805, 8.501, 16.625], [0.29, 1.549, 12.371], [8.248, 0.815, 6.323], [3.086, 7.684, 8.338], [8.273, 8.459, 6.304], [10.147, 2.132, 8.426], [2.569, 6.977, 11.798], [3.509, 3.44, 9.505], [3.798, 1.894, 9.143], [5.94, 1.926, 14.29], [0.744, 0.196, 11.647], [10.302, 6.234, 16.993], [9.168, 1.064, 22.262], [5.244, 9.9, 22.962], [6.081, 0.759, 17.789], [3.97, 2.758, 24.16], [5.443, 6.221, 22.65], [0.596, 1.967, 15.677], [9.596, 7.948, 21.712], [4.645, 6.269, 18.47], [3.24, 2.895, 16.424], [9.34, 5.882, 19.465], [10.361, 7.005, 14.421], [2.864, 7.783, 23.906], [1.461, 8.166, 11.745], [1.076, 4.434, 22.467], [5.337, 2.688, 22.62], [7.798, 1.021, 23.798], [0.406, 6.43, 22.45], [7.698, 10.02, 19.518], [1.386, 0.406, 18.159], [9.11, 1.124, 19.444], [2.624, 4.437, 23.769], [3.424, 9.738, 24.355], [9.006, 3.946, 21.957], [7.245, 6.987, 21.608], [0.005, 2.632, 22.727], [5.892, 0.775, 19.882], [6.043, 8.169, 23.452], [6.892, 6.008, 24.147], [3.83, 4.341, 22.124], [6.358, 4.406, 22.243], [6.322, 3.127, 15.332], [8.758, 9.542, 23.76], [1.169, 8.378, 22.997], [2.548, 4.307, 20.555], [1.869, 2.472, 20.721], [2.072, 0.586, 19.954], [8.526, 4.11, 19.863], [8.019, 7.642, 23.321], [10.016, 2.895, 19.695], [9.166, 2.691, 24.279], [2.148, 6.407, 15.735], [1.493, 2.767, 24.332], [1.594, 6.192, 24.211], [1.148, 0.775, 22.791], [10.464, 10.418, 20.299], [3.878, 8.496, 20.216], [5.411, 8.323, 18.572], [4.972, 5.461, 16.72], [10.255, 9.871, 22.198], [3.897, 7.811, 22.248], [8.184, 4.022, 17.738], [2.584, 2.009, 14.857], [6.181, 0.078, 24.538], [8.302, 6.035, 17.437], [3.0, 7.484, 18.647], [9.591, 4.354, 14.326], [4.95, 6.648, 20.51], [6.982, 7.907, 19.795], [0.528, 0.078, 16.397], [7.625, 6.198, 15.584], [7.93, 4.334, 23.645], [2.041, 9.173, 20.61], [6.461, 0.96, 22.233], [1.476, 6.078, 20.679], [7.238, 0.988, 14.53], [6.691, 2.773, 24.128], [9.322, 6.067, 23.657], [3.847, 0.962, 22.284], [4.049, 6.049, 24.169], [7.676, 9.813, 17.158], [2.723, 1.157, 23.93], [9.157, 0.886, 17.5], [0.382, 4.703, 12.606], [8.778, 6.072, 14.247], [3.936, 3.852, 13.603], [7.489, 2.231, 19.828], [8.31, 8.072, 18.09], [9.156, 9.882, 15.558], [3.667, 4.562, 18.996], [6.343, 9.15, 16.005], [4.066, 6.006, 14.705], [2.294, 0.098, 15.41], [8.52, 10.349, 13.893], [2.249, 5.931, 12.94], [0.569, 7.572, 19.008], [4.311, 9.773, 16.513], [8.819, 2.726, 15.703], [5.178, 3.164, 17.393], [6.747, 6.038, 18.829], [5.675, 9.375, 20.957], [5.02, 2.425, 20.497], [3.927, 0.019, 19.374]]}, "structure_after_r2SCAN": {"cell_angstrom": [10.5, 10.5, 30.0], "elements": "O O O Si O O O Si Si Si O O O O Si O O O O O O O O O O Si Si O O O Si Si O Si O O Si O O O Si Si Si O Si O O Si O O O O O O O O Si O Si O O Si Si O Si O Si Si O Si O O O Hf O O Hf O O Hf O O O Hf O O Hf Hf Hf O O Hf Hf O O O Hf Hf O O O O O O O Hf O Hf Hf Hf O O O O O O O Hf O O Hf O O Hf O Hf O O O Hf Hf O Hf O O O O O O O O Hf Hf O La Ga O O O O O O La O Ga O La La La La O O O O", "tags": "10011101101011011000001010011010111000100000101001110010001011000011011122122111111212222111221121222212211112121222111122112111111121211222212111111111111111111111", "positions_angstrom": [[8.133, 9.461, 12.646], [8.244, 7.063, 5.462], [1.873, 1.411, 7.282], [4.237, 9.028, 12.944], [1.819, 3.432, 9.632], [2.408, 6.134, 10.411], [1.326, 9.439, 7.551], [7.172, 6.087, 11.44], [0.196, 3.103, 9.604], [7.905, 9.722, 8.758], [5.916, 2.627, 12.766], [9.821, 8.393, 6.741], [6.695, 7.606, 11.332], [1.466, 2.53, 12.923], [4.308, 3.884, 6.671], [4.226, 8.627, 14.474], [4.237, 3.769, 10.868], [9.495, 9.501, 9.087], [7.973, 9.884, 5.547], [5.726, 4.216, 5.947], [7.394, 2.097, 5.815], [3.8, 10.243, 7.776], [4.57, 1.63, 14.918], [7.485, 3.846, 7.864], [7.456, 5.593, 9.889], [7.238, 3.66, 6.251], [0.405, 1.994, 7.031], [9.558, 1.478, 13.309], [8.537, 6.08, 12.329], [1.698, 5.361, 8.018], [0.627, 7.661, 15.845], [2.68, 9.256, 8.398], [3.04, 10.054, 12.501], [1.888, 9.692, 11.437], [10.291, 2.537, 11.057], [7.784, 0.582, 7.877], [1.443, 4.853, 6.487], [3.001, 4.612, 5.976], [5.996, 5.188, 12.118], [8.394, 4.509, 5.473], [8.338, 4.94, 8.722], [3.43, 1.327, 7.671], [1.965, 6.646, 8.957], [0.536, 7.417, 9.014], [6.926, 9.177, 11.634], [4.382, 4.26, 8.275], [9.688, 4.39, 9.573], [0.031, 8.687, 8.143], [7.431, 8.528, 7.719], [2.434, 9.748, 9.916], [3.919, 7.597, 12.129], [5.556, 9.703, 12.306], [0.649, 3.451, 6.394], [0.347, 5.81, 5.684], [7.112, 9.838, 10.14], [4.195, 2.248, 6.584], [9.213, 5.822, 5.999], [9.158, 5.789, 7.626], [4.992, 3.89, 12.304], [9.852, 1.128, 6.151], [0.824, 9.081, 16.682], [0.286, 1.594, 12.323], [8.248, 0.815, 6.323], [3.086, 7.684, 8.338], [8.273, 8.459, 6.304], [10.147, 2.132, 8.426], [2.462, 6.968, 11.835], [3.524, 3.442, 9.497], [3.798, 1.894, 9.143], [5.963, 2.29, 14.391], [0.684, 0.207, 11.636], [10.23, 6.825, 16.961], [9.03, 1.599, 22.188], [5.107, 10.436, 22.888], [6.004, 1.249, 17.735], [3.833, 3.293, 24.086], [5.306, 6.756, 22.576], [0.582, 2.472, 15.547], [9.463, 8.505, 21.601], [4.641, 6.708, 18.484], [3.136, 3.812, 16.021], [9.293, 6.455, 19.462], [10.288, 7.748, 14.448], [2.726, 8.319, 23.832], [1.387, 8.172, 11.679], [0.938, 4.969, 22.393], [5.2, 3.223, 22.546], [7.66, 1.556, 23.724], [0.269, 6.965, 22.376], [7.665, 10.59, 19.469], [1.34, 1.117, 18.153], [9.056, 1.739, 19.409], [2.486, 4.972, 23.695], [3.287, 10.274, 24.281], [8.867, 4.496, 21.904], [7.124, 7.503, 21.543], [-0.132, 3.167, 22.653], [5.829, 1.296, 19.828], [5.906, 8.704, 23.378], [6.755, 6.544, 24.073], [3.692, 4.876, 22.05], [6.221, 4.942, 22.169], [6.314, 3.587, 15.308], [8.62, 10.077, 23.686], [1.032, 8.914, 22.923], [2.432, 4.847, 20.481], [1.779, 3.01, 20.707], [2.03, 1.126, 19.956], [8.397, 4.725, 19.826], [7.881, 8.178, 23.247], [9.92, 3.502, 19.712], [9.029, 3.226, 24.205], [2.066, 6.989, 15.706], [1.355, 3.302, 24.258], [1.457, 6.727, 24.137], [1.01, 1.31, 22.717], [10.402, 10.992, 20.245], [3.805, 8.984, 20.138], [5.402, 8.784, 18.562], [5.059, 5.865, 16.754], [10.118, 10.406, 22.124], [3.76, 8.346, 22.174], [8.21, 4.597, 17.694], [2.562, 2.466, 14.732], [6.044, 0.613, 24.464], [8.235, 6.607, 17.35], [3.014, 7.985, 18.533], [9.752, 4.858, 14.296], [4.775, 7.063, 20.492], [7.001, 8.482, 19.754], [0.51, 0.645, 16.409], [7.71, 6.55, 15.465], [7.792, 4.87, 23.571], [1.963, 9.668, 20.496], [6.323, 1.495, 22.159], [1.414, 6.641, 20.641], [7.264, 1.368, 14.685], [6.554, 3.308, 24.054], [9.185, 6.602, 23.583], [3.71, 1.497, 22.21], [3.911, 6.584, 24.095], [7.629, 10.385, 17.114], [2.586, 1.692, 23.856], [9.117, 1.506, 17.454], [0.184, 4.739, 12.368], [8.932, 6.569, 14.168], [3.877, 4.015, 13.445], [7.394, 2.8, 19.75], [8.28, 8.628, 18.049], [9.164, 10.321, 15.631], [3.558, 5.018, 18.9], [6.361, 9.552, 15.994], [3.829, 6.047, 14.818], [2.3, 0.6, 15.465], [8.453, 10.642, 13.972], [1.998, 5.944, 12.946], [0.49, 8.134, 18.992], [4.258, 10.004, 16.467], [8.797, 3.339, 15.75], [4.969, 3.56, 17.312], [6.747, 6.554, 18.856], [5.616, 9.876, 20.898], [4.905, 2.932, 20.398], [3.864, 0.514, 19.329]]}, "run_times": ["melt and quench of 2 cells with the learned potential PET-MAD, 64 runs (164 atoms): 2,234 to 7,259 s each on 4 vCPUs (AMD EPYC, Intel Xeon).", "r²SCAN relaxation, 128 runs (164 atoms): 120 to 1,363 s each on 16 vCPUs (AMD EPYC, Intel Xeon).", "HSE06 single point, 4 runs (164 atoms): 431 to 812 s each on 16 vCPUs (AMD EPYC, Intel Xeon)."]}